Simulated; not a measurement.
{"formula": "Rb2KCuF6", "space_group": "I4/m", "property": "refractive index and optical absorption", "method": {"name": "r²SCAN by independent particles, moved to HSE06's gap, without excitons, local fields, phonons or spin–orbit coupling", "program": "dft", "known_error": "We have no test on magnets, and in our tests on 54 other crystals with direct gaps over 1.2 eV, it missed the refractive index measured below the gap by 3% on average."}, "notes": ["In a magnet one shift for all transitions is crude, and those within an ion's own shell, which colour many such crystals, are missing.", "The onsets share the error of HSE06's gap. In our tests on 44 magnetic insulators of 3d metals, HSE06 missed the measured gap, mostly an edge of absorption, by 0.7 eV on average, and was usually too wide.", "The remaining notes are on the crystal's structure and ground state.", "r²SCAN can choose the wrong magnetic order, or give one to a crystal that really has none."], "caution": "Some of these results are doubtful; see the notes after them.", "values": {"refractive_index_at_long_wavelengths": 1.5, "electronic_permittivity": 2.26, "refractive_index_at_589_nm": 1.52, "birefringence_at_long_wavelengths": 0.001, "birefringence_at_589_nm": 0.001, "abbe_number": 34, "onset_of_direct_absorption_at_1_per_μm_eV": 4.38, "onset_above_band_gap_eV": 0.0, "onset_of_direct_absorption_at_10_per_μm_eV": 4.41, "direct_absorption_at_589_nm_per_μm": 0, "efficiency_of_an_ideal_solar_cell_0.5_μm_thick_by_direct_absorption_percent": 0.0}, "structure": {"cell": {"a": 6.181, "c": 8.779}, "sites": [["Rb", "4d", 0, 0.5, 0.25], ["K", "2a", 0, 0, 0], ["Cu", "2b", 0, 0, 0.5], ["F", "4e", 0, 0, 0.2844], ["F", "8h", 0.2633, 0.3061, 0]], "relaxed_in": "r²SCAN", "starting_structure": "a calculated one from the Alexandria database"}, "ground_state": {"method": "r²SCAN", "program": "dft", "energy_above_hull_meV_per_atom": 0, "magnetic_order": "antiferromagnetic"}, "notes_on_the_results": {"notes": ["Every transition is moved up by 2.04 eV, which makes the least direct gap 4.38 eV, as in HSE06. That is also its band gap.", "The transition across r²SCAN's least direct gap is weak: its Kane energy 2|p|²/m is 0.02 eV, as a mean over polarisations (0.02 across c and 0.00 along c). The first transition at that point whose mean Kane energy is 1 eV or more lies 2.45 eV higher. But absorption is strong just above that gap, so the transition across the least direct gap doesn't describe the edge.", "Up to 11 eV, the mean ε₂, smoothed by 0.1 eV, has peaks of 3.7 at 5.4 eV and 6.5 at 6.9 eV.", "The order of its spins splits polarisations that the given structure makes alike, so the spread of the onsets is unsure, and the birefringence may owe something to that order.", "The remaining notes are on the crystal's structure and ground state.", "Without a U, the gap in r²SCAN of a compound with moments on an open d shell can be several times too narrow."]}, "run_times": {"this_property": ["HSE06 single point with band energies (20 atoms, 24 k-points, bands at 7 k-points, spin-polarised): 57 s on 16 vCPUs (AMD EPYC).", "r²SCAN single point with independent-particle optics (20 atoms, 108 k-points, 156 bands, k·p interpolation between the k-points, spin-polarised): 97 s on 16 vCPUs (Intel Xeon).", "r²SCAN single point with independent-particle optics (20 atoms, 108 k-points, 1 k-point for the optics, 31 empty bands, spin-polarised): 43 s on 16 vCPUs (AMD EPYC).", "Together these used 53 vCPU-minutes."]}}